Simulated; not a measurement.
{"formula": "Sc2HfPt3", "space_group": "Immm", "property": "Bader charges", "method": {"name": "r²SCAN, with Bader's analysis of the density", "program": "our DFT code", "known_error": "In our tests on over 100 crystals, our DFT code's and VASP's mean charges of an element differed by 0.01 e in the median, and by about 0.3 e at most, in perchlorates, where our DFT code's match a calculation with all the electrons."}, "notes": ["Sites are numbered by element in the order of the structure's list, and are given only where an element's atoms differ by 0.05 e or more.", "A Bader charge is not an oxidation state: in a salt it's usually smaller, and in an alloy it also counts how the atoms share the space.", "Our own script averages the atoms' charges, and gives any maximum of the density on a bond between two like atoms of a non-metal or metalloid to those atoms.", "Electrons between the atoms, as in an electride, count as an atom's unless the density has a maximum there.", "The values leave out spin–orbit coupling."], "values": {"mean_charges_e": {"Sc": 1.68, "Hf": 1.85, "Pt": -1.74}, "charges_of_unlike_sites_e": {"Pt1": -1.47, "Pt2": -1.87}, "mean_basin_volumes_Å3": {"Sc": 10.8, "Hf": 12.1, "Pt": 25.9}}, "structure": {"cell": {"a": 3.41, "b": 4.336, "c": 15.083}, "sites": [["Sc", "4i", 0, 0, 0.3226], ["Hf", "2b", 0, 0.5, 0.5], ["Pt", "2d", 0.5, 0, 0.5], ["Pt", "4i", 0, 0, 0.1407]], "relaxed_in": "r²SCAN", "starting_structure": "a calculated one from the Alexandria database"}, "ground_state": {"method": "r²SCAN", "program": "our DFT code", "energy_above_hull_meV_per_atom": 9, "magnetic_order": "none"}, "notes_on_the_results": {"notes": ["The remaining notes are on the crystal's structure and ground state.", "The crystal's relaxation began in space group Pmmn with 12 atoms in the primitive cell, and ended within 0.03 Å of the higher symmetry of space group Immm.", "Spin–orbit coupling takes the ground state's density of states at the Fermi level from 0.51 to 0.40 per eV per atom."]}, "run_times": {"this_property": ["Our DFT code, r²SCAN single point with Bader charges (6 atoms, 972 k-points): 43 s on 4 vCPUs (Intel Xeon)."]}}